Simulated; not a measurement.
{"material": "amorphous Zr₈₅Ta₉Si₆ oxide", "nominal_atomic_percent": {"O": 67.16, "Si": 1.97, "Ta": 2.96, "Zr": 27.91}, "how_its_cells_were_made": "The learned potential PET-MAD-S 1.6 cooled 6 melts of about 99 atoms (starting temperature 3800 to 4300 K) at 83 to 95 K/ps, with its pressure corrected to DFT's, to 45% of their starting temperature, and then to 300 K in a few ps. VASP, in r²SCAN+rVV10 without spin, then relaxed each glass's atoms and volume at 0 K. Springs kept the hot anions from pairing. So fast a quench leaves more disorder than a real glass has, and the composition may really crystallise or unmix.", "cell": "Number 5 of 6. One cell's values scatter about the glass's.", "atoms_in_the_cell": {"O": 65, "Si": 2, "Ta": 2, "Zr": 28}, "structure": {"method": "A learned potential's quench, last relaxed in r²SCAN+rVV10 by our DFT code.", "cubic_cell_side_angstrom": 10.706, "positions_angstrom": {"O": [[7.93, 7.9, 3.32], [7.53, 6.23, 5.28], [8.06, 4.96, 8.79], [0.13, 6.98, 2.63], [2.67, 8.2, 5.41], [7.93, 3.49, 6.1], [5.27, 9.35, 6.06], [1.46, 3.45, 6.69], [0.93, 0.76, 1.82], [4.49, 3.79, 1.97], [10.56, 0.11, 9.86], [10.58, 6.31, 7.86], [7.42, 2.25, 8.92], [8.75, 0.27, 7.39], [0.3, 5.45, 10.43], [1.39, 10.44, 4.41], [9.75, 9.54, 1.63], [0.02, 8.1, 9.78], [10.37, 8.2, 4.89], [8.14, 7.58, 10.16], [2.16, 5.38, 3.39], [2.03, 2.5, 4.17], [7.5, 1.59, 1.21], [4.12, 4.25, 4.99], [10.43, 1.57, 5.82], [9.96, 2.95, 0.6], [7.6, 4.55, 3.24], [2.2, 7.66, 7.98], [6.79, 1.12, 6.28], [7.26, 4.04, 0.64], [4.97, 10.04, 0.21], [5.5, 5.92, 3.67], [7.89, 8.98, 6.01], [9.35, 5.27, 1.74], [5.47, 0.47, 8.49], [1.87, 3.29, 1.28], [4.87, 6.66, 6.05], [2.36, 8.92, 2.58], [10.64, 3.7, 3.25], [5.61, 4.44, 7.37], [1.47, 0.96, 7.79], [4.37, 0.9, 4.97], [5.98, 2.6, 4.19], [3.72, 0.65, 2.56], [9.67, 10.45, 3.91], [2.49, 8.53, 10.43], [5.66, 8.28, 8.54], [7.55, 10.06, 9.37], [2.41, 0.4, 10.26], [5.17, 5.12, 10.44], [4.91, 2.41, 10.08], [3.85, 2.47, 7.16], [3.05, 5.23, 8.88], [2.27, 2.78, 9.54], [0.26, 9.14, 7.19], [10.11, 2.64, 8.11], [7.33, 9.74, 0.97], [2.26, 5.76, 5.97], [2.57, 5.79, 0.75], [6.63, 10.67, 3.91], [8.98, 1.88, 3.09], [10.4, 5.68, 5.15], [5.75, 7.13, 1.21], [3.25, 9.96, 7.94], [4.64, 8.32, 3.74]], "Si": [[0.62, 2.13, 7.12], [5.99, 1.12, 4.88]], "Ta": [[8.41, 2.18, 7.32], [8.62, 3.37, 1.86]], "Zr": [[0.77, 7.21, 6.36], [8.11, 0.02, 2.54], [6.25, 8.35, 10.54], [1.15, 4.35, 4.83], [3.58, 1.25, 8.59], [0.78, 5.06, 1.74], [1.83, 6.67, 9.78], [9.43, 6.17, 9.44], [3.63, 6.5, 4.37], [6.39, 4.08, 9.25], [1.41, 9.66, 8.85], [6.34, 4.59, 5.28], [3.9, 2.54, 3.49], [9.72, 9.97, 5.89], [4.07, 8.19, 7.27], [0.37, 8.94, 3.08], [0.86, 1.84, 0.03], [3.41, 3.99, 0.03], [9.04, 6.24, 3.66], [9.27, 9.38, 10.44], [6.37, 0.82, 10.37], [6.48, 7.94, 4.72], [3.14, 10.02, 1.05], [3.53, 4.38, 7.06], [5.96, 5.23, 1.76], [6.76, 10.0, 7.46], [0.32, 1.47, 3.59], [3.38, 9.88, 4.31]]}}, "density": {"method": "The volume that VASP's r²SCAN+rVV10 gave after the learned potential's quench.", "known_error": "It was 4% from the measured density (root mean square) in 45 oxide glasses and dense films.", "g_per_cm3": 5.43}, "thermal_conductivity": {"method": "Calculated by the harmonic theory of Allen and Feldman, in r²SCAN+rVV10 without spin, by our plane-wave PAW DFT code. That relaxed the cell's atoms again at its volume, to 0.003 eV/Å, and found its force constants by perturbation theory, at 500 eV and Γ. They were interpolated to 4×4×4 wavevectors, with the long-ranged forces of the Born charges. A mode's diffusivity sums its couplings to the others by the heat flux, and we gave that sum's delta function a Gaussian's standard deviation of 1.2 meV, which is four spacings of the lower half of the modes. The modes have Bose–Einstein statistics, and the structure is frozen at every temperature. Anharmonicity, the long free paths of sound waves, any electrons' heat and a film's interfaces are left out.", "known_error": "It usually reads low, and it failed its check on films. For about 55 bulk oxide glasses at room temperature, it gave a median 0.8 of the measured value, and 0.65 to 1.1 for eight in ten. About a quarter of those were measured as diffusivities, which we multiplied by our own heat capacities. For 19 oxide and nitride films the median was 0.8 too, but that range was 0.5 to 1.6, and it predicted the changes between one laboratory's films no better than assuming none. In–Zn and In–Ga–Zn oxides read 0.45 to 0.75, and no oxide of Hf or Zr could be checked. Other temperatures are nearly unchecked, and the cold values can be much lower still, as Si₃N₄'s was at 100 K.", "at_300_k_w_per_m_k": 0.933, "along_x_y_and_z_at_300_k_w_per_m_k": [0.987, 0.917, 0.896], "by_temperature_w_per_m_k": {"100 K": 0.444, "150 K": 0.634, "200 K": 0.771, "250 K": 0.866, "300 K": 0.933, "400 K": 1.02, "500 K": 1.06, "600 K": 1.09}}, "dielectric_response": {"method": "Perturbation theory in r²SCAN+rVV10 by our DFT code, on a shifted 2×2×2 mesh, with the ions' part from the harmonic modes at Γ. One soft mode can dominate that part in a cell.", "known_error": "These weren't themselves checked against measurements. In 356 oxide cells both constants were a median 2% above those of a method in VASP, whose static constant erred by about 25% against measured oxides. That one was 1.6 to 1.8 times too high for five of nine films with much La or Zr, and only 0.4 to 0.6 of the four highest measured constants, those of Nb₂O₅, SrTa₂O₆, LaLuO₃ and a bismuth borate.", "electronic_dielectric_constant": 4.5, "static_dielectric_constant": 21.7, "mean_born_charges_e": {"O": -2.51, "Si": 3.6, "Ta": 5.91, "Zr": 5.14}}, "run_times": ["r²SCAN+rVV10 relaxation, perturbation theory with a field and Allen–Feldman sums in our DFT code (97 atoms): 508 s on 16 vCPUs (AMD EPYC)."]}